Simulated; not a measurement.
{"film": "amorphous In–Ga–Zn oxide (In:Ga:Zn = 1:3:6)", "defect": "one added H", "method": "Plane-wave PAW DFT in VASP 6.6.1, with the potentials In_d, Ga_d_GW, Zn, O and H, at 450 eV, in a periodic amorphous cell of about 72 metal atoms, made self-consistent at the one k-point (¼, ¼, ¼). Each run begins with a rough one in PBEsol, which in a charged cell gives a BRMIX warning, as it starts from neutral atoms. Every run is a single point at a structure that r²SCAN relaxed in our DFT code, in a cell that a learned potential had quenched. A defect's structure is a minimum from a search about one site. It needn't be the lowest there, nor its charge the stable one. The cell has one defect for about 100 O, and a uniform background cancels any charge. Its O are matched to the perfect film's by the least movement, which also names any vacant site, and a distance from the defect is from the nearest of that site and its H. The O K edge is the absorption of X-rays by one O's 1s electron, in the dipole approximation, as the mean of three polarisations. The cell is made self-consistent, without spin, with a whole 1s electron or half of one taken from that O and from the cell, in the meta-GGA r²SCAN or LAK. With that density held, the empty levels are found at four special k-points. A line's energy is its level, plus the cost in total energy of the whole hole in the same functional, plus one constant for each method, which puts crystalline ZnO's highest peak at 537.6 eV, the median of seven published spectra, which span 1.1 eV. Lines are Gaussians, 1 eV wide at half height, and there are no vibrations or excitations of a second electron. Everything is for 528 to 548 eV. The edge is where the cross-section first reaches 0.25 Mb, the mean energy is weighted by it, and a peak is a maximum that stands out by 3% of the highest. An initial-state shift is the depth of r²SCAN's 1s level with no hole, less the mean in the perfect cell. For that, the levels of the half of the atoms that lie furthest from the defect are aligned with the perfect cell's. The O is the hydroxyl's, or at a vacancy the one within 4 Å whose level the vacancy changes most, up or down. It's compared with the O at the same site of the perfect film. A film's spectrum would be the mean over all its O. The initial-state shifts aren't corrected for the charged defect's periodic images or background. In, Ga and Zn count as bonded to O within 2.65, 2.35 and 2.5 Å, and to H within 2.45, 2.2 and 2.25, and H to O within 1.3.", "film's_making": "The film is modelled by 8 cubic, periodic and stoichiometric cells of 154 atoms, with no surface and no hydrogen of their own. A learned potential cooled each from a melt, at 10 K/ps from 1,900 to 700 K, at no pressure. r²SCAN relaxed the cells to zero pressure, though a cube keeps a shear stress of about 1 GPa, and aged them: it put a vacancy (neutral, and +2) or a proton at each O, or a hydride beside each metal atom, relaxed, undid that and relaxed again, and kept any form that was over 0.04 eV lower with no O–O or metal–metal bond. A wider search can still find lower ones. A sputtered or ALD film isn't made so, and its structure may differ.", "known_errors": "At three sites in r²SCAN with a whole hole, a 3×3×3 mesh in place of the four k-points changed the cross-section by 1% on average, and moved the edge and peaks by at most 0.1 eV, though a faint peak can come or go. No larger cell was tried, and no second code has repeated a spectrum.", "lab_check": "Six measured peaks of crystalline β-Ga₂O₃, In₂O₃ and Mg(OH)₂ were compared with our nearest ones. On the scale that we had fixed beforehand, from the highest peaks of ZnO and MgO, r²SCAN's with a whole hole were 1.0 eV off on average, or 30% of the peaks' spacing, which misses our bar of 15%. That matched different peaks of MgO, so after seeing the spectra we set the scale here on ZnO alone. On it the miss is 0.5 eV (15%) with a whole hole in either functional, which is no fresh test. Half a hole does as well on the oxides, but gives no separate first peak in the hydroxide. The heights weren't checked, and we found no measured spectrum of a film like these or of a defect.", "series": "O K edges: added H atoms in amorphous In–Ga–Zn oxide (In:Ga:Zn = 1:3:6)", "cell": {"name": "cell 5, site 100", "atoms_with_no_defect": "In7 Ga21 Zn42 O84", "side_Å": 12.36, "film's_density_g/cm³": 5.44}, "charge": "+1", "hydrogen_is": "a hydroxyl", "atoms_within_4_Å_of_the_defect_or_described_below,_by_their_numbers_in_this_cell,_xyz_in_Å": "H 154: 0.00 0.00 0.00; O 100: 0.80 -0.45 0.32; O 137: -0.99 1.40 -0.90; Ga 27: 2.12 -0.05 -1.07; Zn 32: 0.87 -2.42 0.00; Zn 59: -2.38 1.04 0.37; O 80: 1.94 1.84 -0.33; Ga 18: 0.22 2.69 -0.54; O 140: 1.21 -0.02 -2.67; O 128: -2.92 -1.01 0.19; Zn 34: -2.00 -2.06 -1.25; O 90: -0.21 -2.77 -1.53; O 114: -1.78 1.46 2.21; Ga 16: 2.37 1.69 1.48; Zn 49: -0.31 0.32 3.23; Zn 43: -1.45 0.95 -2.78; O 131: -1.37 -1.38 2.65; O 147: -1.57 -0.97 -2.82; O 78: 2.65 -1.94 -0.74; O 117: 0.91 2.01 2.66; O 95: 3.19 0.08 1.91; O 125: 0.09 -3.60 1.25; Zn 31: 0.17 -1.77 -3.38; Zn 48: -0.75 3.10 2.25; Ga 10: -3.08 -1.25 2.06; Zn 57: 2.46 -1.65 2.61", "O": "atom 100", "is": "a hydroxyl's O", "neighbours_(and_how_many_O_each_metal_has)": "Ga at 1.96 Å (5 O), Zn at 2.00 Å (4 O); H at 0.976 Å", "from_the_defect_Å": 0.98, "in_the_perfect_film": "Ga at 1.94 Å (5 O), Zn at 2.04 Å (4 O), Zn at 2.19 Å (4 O), Zn at 2.22 Å (5 O)", "moved_from_there_Å": 0.3, "initial-state_shift_in_r²SCAN_eV": 0.53, "of_which_the_change_from_the_perfect_film_eV": 0.73, "absorption_in_the_perfect_film": {"cross-section_in_Mb_at_every_0.5_eV_from_528_eV": {"r²SCAN, whole hole": "0.00 0.00 0.00 0.00 0.00 0.02 0.07 0.20 0.43 0.72 0.92 1.12 1.23 1.02 0.74 0.65 0.63 0.65 0.76 0.79 0.71 0.61 0.56 0.54 0.52 0.48 0.42 0.38 0.37 0.34 0.31 0.34 0.39 0.41 0.42 0.46 0.49 0.43 0.39 0.41 0.42", "r²SCAN, half a hole": "0.00 0.00 0.00 0.00 0.02 0.06 0.13 0.27 0.45 0.59 0.74 1.07 1.35 1.20 0.98 0.84 0.78 0.82 0.90 0.95 0.90 0.79 0.72 0.69 0.67 0.60 0.53 0.50 0.46 0.38 0.39 0.44 0.46 0.47 0.51 0.55 0.51 0.47 0.47 0.47 0.48", "LAK, whole hole": "0.00 0.00 0.00 0.00 0.00 0.02 0.08 0.22 0.46 0.72 0.91 1.10 1.21 0.97 0.68 0.62 0.60 0.62 0.72 0.75 0.68 0.59 0.54 0.51 0.50 0.47 0.41 0.37 0.36 0.34 0.31 0.34 0.38 0.40 0.41 0.44 0.46 0.41 0.39 0.41 0.43"}, "peaks_in_eV_(and_Mb)": {"r²SCAN, whole hole": "533.9 (1.23), 537.3 (0.80), 545.9 (0.49)", "r²SCAN, half a hole": "534.0 (1.35), 537.6 (0.95), 545.5 (0.55)", "LAK, whole hole": "533.9 (1.21), 537.3 (0.76), 545.8 (0.47)"}, "edge_eV": {"r²SCAN, whole hole": 531.63, "r²SCAN, half a hole": 531.44, "LAK, whole hole": 531.57}, "mean_energy_eV": {"r²SCAN, whole hole": 538.4, "r²SCAN, half a hole": 538.56, "LAK, whole hole": 538.38}}, "absorption_with_the_defect": {"cross-section_in_Mb_at_every_0.5_eV_from_528_eV": {"r²SCAN, whole hole": "0.00 0.00 0.00 0.00 0.00 0.00 0.00 0.00 0.01 0.03 0.09 0.23 0.44 0.67 0.94 1.20 1.22 1.03 0.87 0.85 1.01 1.25 1.19 0.94 0.71 0.53 0.45 0.47 0.52 0.50 0.45 0.40 0.39 0.36 0.37 0.40 0.42 0.42 0.42 0.44 0.44", "r²SCAN, half a hole": "0.00 0.00 0.00 0.00 0.00 0.00 0.00 0.00 0.02 0.05 0.12 0.22 0.31 0.42 0.63 0.90 0.95 0.88 0.79 0.76 0.87 1.11 1.33 1.37 1.21 0.91 0.69 0.67 0.74 0.73 0.63 0.56 0.49 0.45 0.47 0.48 0.50 0.50 0.52 0.51 0.49", "LAK, whole hole": "0.00 0.00 0.00 0.00 0.00 0.00 0.00 0.00 0.01 0.03 0.09 0.21 0.42 0.66 0.92 1.20 1.28 1.06 0.87 0.82 0.94 1.20 1.17 0.91 0.70 0.53 0.43 0.44 0.50 0.50 0.45 0.40 0.39 0.36 0.36 0.39 0.41 0.42 0.41 0.43 0.44"}, "peaks_in_eV_(and_Mb)": {"r²SCAN, whole hole": "535.8 (1.25), 538.6 (1.27), 542.1 (0.52)", "r²SCAN, half a hole": "535.8 (0.95), 539.3 (1.38), 542.2 (0.75)", "LAK, whole hole": "535.8 (1.29), 538.7 (1.24), 542.2 (0.51)"}, "edge_eV": {"r²SCAN, whole hole": 533.57, "r²SCAN, half a hole": 533.66, "LAK, whole hole": 533.6}, "mean_energy_eV": {"r²SCAN, whole hole": 539.46, "r²SCAN, half a hole": 540.16, "LAK, whole hole": 539.45}}, "change_from_the_perfect_film_eV": {"edge": {"r²SCAN, whole hole": 1.94, "r²SCAN, half a hole": 2.22, "LAK, whole hole": 2.04}, "mean energy": {"r²SCAN, whole hole": 1.06, "r²SCAN, half a hole": 1.6, "LAK, whole hole": 1.07}}, "run_times": ["r²SCAN ground state, with core levels and field gradients, in VASP, 2 runs (154 to 155 atoms): 549 to 559 s each on 16 vCPUs (AMD EPYC).", "r²SCAN single point with a core hole, and its absorption at that density, in VASP, 2 runs (154 to 155 atoms): 1,389 to 2,118 s each on 16 vCPUs (AMD EPYC, Intel Xeon).", "r²SCAN single point with half a core hole, and its absorption at that density, in VASP, 2 runs (154 to 155 atoms): 1,143 to 2,128 s each on 16 vCPUs (AMD EPYC).", "LAK single point with a core hole, and its absorption at that density, in VASP, 2 runs (154 to 155 atoms): 1,693 to 2,008 s each on 16 vCPUs (AMD EPYC).", "LAK ground state, with core levels and field gradients, in VASP, 2 runs (154 to 155 atoms): 423 to 576 s each on 16 vCPUs (AMD EPYC)."]}